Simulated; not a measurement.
{"formula": "Na2CaHf3O8", "space_group": "R3m", "property": "effective masses", "method": {"name": "r²SCAN without spin–orbit coupling or phonons, as the bare bands' conductivity masses, averaged over each edge's carriers at 300 K", "program": "The DFT code and BoltzTraP2 26.3.1", "known_error": "We have no test on bands as narrow as its holes', whose masses depend strongly on the functional, and whose real carriers often hop as small polarons, while in our tests the electrons' masses of 12 semiconductors were 8% off HSE06's."}, "notes": ["A carrier's mass is the harmonic mean over directions.", "The distance to the next band is the least at one k-point, among the states within 0.1 eV of the edge.", "Values are capped at 50 mₑ. A heavier mass is only rough, and the interpolation's noise can make it far too light.", "Coordinates of k are in the reciprocal axes of the conventional cell.", "The remaining notes are on the crystal's structure and ground state.", "The gap in r²SCAN is typically 20 to 30% too narrow, by our tests."], "values": {"electron_mass_mₑ": 1.2, "electron_masses_by_direction_mₑ": {"in the ab plane": 1.1, "along c": 1.8}, "electron_density_of_states_mass_mₑ": 2.0, "effective_density_of_conduction_states_at_300_K_per_cm3": 7e+19, "conduction_bottom_at": "Γ", "distance_to_the_next_conduction_band_eV": 0.0, "hole_mass_mₑ": 7.4, "hole_masses_by_direction_mₑ": {"in the ab plane": 5.1, "along c": "over 50"}, "hole_density_of_states_mass_mₑ": 18, "effective_density_of_valence_states_at_300_K_per_cm3": 1.9e+21, "valence_top_at": "near k = (0.33, 0.29, 0.27)", "distance_to_the_next_valence_band_eV": 0.01}, "structure": {"cell": {"a": 6.45, "c": 16.318}, "sites": [["Na", "3a", 0, 0, 0], ["Na", "3a", 0, 0, 0.3793], ["Ca", "3a", 0, 0, 0.6192], ["Hf", "9b", 0.1684, 0.8316, 0.8324], ["O", "3a", 0, 0, 0.2343], ["O", "3a", 0, 0, 0.7641], ["O", "9b", 0.1492, 0.8508, 0.1019], ["O", "9b", 0.1834, 0.8166, 0.5665]], "relaxed_in": "r²SCAN", "starting_structure": "a calculated one from the Alexandria database"}, "ground_state": {"method": "r²SCAN", "program": "dft", "energy_above_hull_meV_per_atom": 92, "magnetic_order": "none"}, "notes_on_the_results": {"notes": ["Two bands meet at the conduction bottom, to within 5 meV.", "Holes, whose edge lies at a point near k = (0.33, 0.29, 0.27): 5.09 mₑ in the ab plane and 100 along c, with a harmonic mean of 7.44. Their density-of-states mass, with all bands and valleys, is 17.7 mₑ. At the edge's own wavevector, the next band lies 0.21 eV lower. Among the states within 0.1 eV of the edge, that vertical distance falls to about 0.01 eV."]}, "run_times": {"this_property": ["r²SCAN single point with band energies, 2 runs (14 atoms, 4×4×4 k-mesh): 12 s (bands at 1 k-point) and 32 s (bands at 40 k-points) on 4 vCPUs (Intel Xeon).", "r²SCAN single point with band energies, 4 runs (14 atoms, 4×4×4 k-mesh): from 21 s (bands at 102 k-points) to 66 s (bands at 320 k-points) on 16 vCPUs (Intel Xeon), summing to 2.7 min.", "BoltzTraP2, band interpolation and Boltzmann transport (14 atoms, 6 bands, 346 irreducible k-points): 5 s on 4 vCPUs (AMD EPYC).", "Together these used 46 vCPU-minutes."]}}